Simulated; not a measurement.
{"formula": "SiO2", "space_group": "Cmcm", "property": "band gap", "method": {"name": "HSE06, without phonons or spin–orbit coupling, but for the values that name the coupling", "program": "dft"}, "caution": "The crystal's structure or ground state is in some doubt; see the notes after the results.", "values": {"band_gap_eV": 7.32, "gap_type": "direct", "valence_top_at": "Γ", "conduction_bottom_at": "Γ", "least_direct_gap_eV": 7.32, "band_gap_with_spin_orbit_eV": 7.32}, "measured": ["Measured on SiO2 (amorphous, fused silica): band gap 9.0 eV (298 K).", "Measured on SiO2 (phase not stated): band gap 9.0 eV (indirect).", "Measured on SiO2 (phase not stated): band gap 9.0 eV (300 K).", "Measured on SiO2 (P42/mnm): optical gap 8.75 eV (single crystal, 290 K, optical absorption threshold)."], "structure": {"cell": {"a": 7.507, "b": 18.889, "c": 14.011}, "sites": [["Si", "4c", 0, 0.1402, 0.25], ["Si", "8f", 0, 0.0796, 0.0401], ["Si", "8g", 0.2062, 0.7632, 0.25], ["Si", "16h", 0.2057, 0.3238, 0.05], ["O", "4a", 0, 0, 0], ["O", "4c", 0, 0.7385, 0.25], ["O", "8d", 0.25, 0.25, 0], ["O", "8f", 0, 0.0896, 0.1558], ["O", "8f", 0, 0.3445, 0.0365], ["O", "8g", 0.1737, 0.1917, 0.25], ["O", "16h", 0.1778, 0.1153, 0.5018], ["O", "16h", 0.2475, 0.1858, 0.6609]], "relaxed_in": "r²SCAN", "starting_structure": "a calculated one from the Materials Project"}, "ground_state": {"method": "r²SCAN", "program": "dft", "energy_above_hull_meV_per_atom": 36, "band_gap_eV": 6.28, "magnetic_order": "none"}, "notes_on_the_results": {"notes": ["Spin–orbit coupling doesn't change the gap in r²SCAN on this structure, and so is taken not to change HSE06's.", "The remaining notes are on the crystal's structure and ground state.", "The crystal lies 36 meV per atom above another structure of this formula, a measured one (COD 9005017) in space group P3_221."], "on_the_method": {"known_error": "In our tests on 19 crystals other than halides to which it gave over 6 eV, HSE06 missed the measured gap, mostly an edge of absorption, by 0.65 eV on average, and was usually too narrow."}}, "run_times": {"this_property": ["HSE06 single point with band energies (54 atoms, 6 k-points, bands at 4 k-points): 54 s on 32 vCPUs (Intel Xeon).", "r²SCAN+SOC single point with band energies (54 atoms, 12 k-points, with a search for the band edges over many further k-points): 88 s on 16 vCPUs (Intel Xeon).", "Together these used 52 vCPU-minutes.", "Of these, the runs added for a study of the band edges with spin–orbit coupling (methods run: r²SCAN+SOC) used 23 vCPU-minutes.", "A calculation may also rest on runs that weren't added for it."]}}